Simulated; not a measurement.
{"formula": "BaGaAlO4", "space_group": "C2", "property": "orbital make-up of the electronic states", "method": {"name": "r²SCAN, with Löwdin's projections of the states", "program": "our DFT code", "known_error": "In our tests on 61 crystals, our DFT code and VASP agreed within 0.05 eV on a centre and 1 point on a share nine times in ten, but another choice of orbitals often changes a share by 10 to 60% of itself, and typically moves a centre by 0.1 eV, or by 0.3 for an early metal's d and 0.7 for a metal's p."}, "notes": ["Our DFT code projects the states on free atoms' orbitals, made orthogonal by Löwdin's method, and our own script averages over energy, so counts and shares are approximate.", "A shell's centre is the mean energy of the middle 80% of its filled states, over all its element's atoms, and its marks are the means around their 10% and 90% points. Its count includes its share of the bonds, so a formally empty shell has one too.", "What a shell has below the lowest energy that is counted, as in the 2s bands of N, O and F, is left out, so its count can be short.", "Energies are from the valence-band top, and states are counted down to −12 eV, or −17 for Ba 5p and Ga 4s. A shell may have gaps between its marks, so its centre is a mean and needn't be a level. Weight in a distant band can pull a mark far out, and the centre too.", "The shares of the highest filled and the lowest empty state are means over any states that are degenerate with them. Those within 0.3 eV can differ, since a flatter band nearby can outweigh that state.", "The empty d shell of Ba is projected on for the shares, and not for the counts.", "The d shell of Ba is wide enough to take in part of the neighbours' states, so its weight in the filled states can be too high.", "These states are calculated without spin–orbit coupling, which would split Ba 5p.", "The remaining notes are on the crystal's structure and ground state.", "The gap in r²SCAN is typically 20 to 30% too narrow, by our tests."], "caution": "Some of these results are doubtful; see the notes after them.", "structure": {"cell": {"a": 9.174, "b": 5.258, "c": 8.92, "beta": 91.87}, "sites": [["Ba", "4c", 0.008, 0, 0.2401], ["Ga", "4c", 0.1655, 0.4706, 0.5552], ["Al", "4c", 0.1669, 0.5218, 0.9451], ["O", "2a", 0, 0.6474, 0], ["O", "2b", 0, 0.2889, 0.5], ["O", "4c", 0.1657, 0.5812, 0.7508], ["O", "4c", 0.1794, 0.7488, 0.4356], ["O", "4c", 0.1829, 0.1938, 0.9804]], "relaxed_in": "r²SCAN", "starting_structure": "a calculated one from the Materials Project"}, "values": {"filled_shells": {"Ba 5p": {"electrons_per_atom": 5.9, "centre_eV": -10.28, "lower_mark_eV": -10.4, "upper_mark_eV": -9.5}, "Ga 4s": {"electrons_per_atom": 0.5, "centre_eV": -5.08, "lower_mark_eV": -6.3, "upper_mark_eV": -3.3}, "Ga 4p": {"electrons_per_atom": 0.8, "centre_eV": -2.85, "lower_mark_eV": -7.4, "upper_mark_eV": -1.3}, "Al 3p": {"electrons_per_atom": 0.7, "centre_eV": -2.81, "lower_mark_eV": -5.6, "upper_mark_eV": -1.3}, "O 2p": {"electrons_per_atom": 5.2, "centre_eV": -1.67, "lower_mark_eV": -4.3, "upper_mark_eV": -0.3}}, "shares_within_0.3_eV_of_the_valence_band_top_percent": {"O 2p": 95, "Ba 5d": 2, "the rest": 3}, "shares_within_0.3_eV_of_the_conduction_band_bottom_percent": {"Ga 4s": 13, "O 2p": 9, "Ga 4p": 2, "Ba 5d": 2, "the rest": 74}, "shares_of_the_highest_filled_state_percent": {"O 2p": 96, "Ba 5d": 1, "the rest": 3}, "shares_of_the_lowest_empty_state_percent": {"Ga 4s": 13, "O 2p": 6, "Ba 5d": 1, "Ga 4p": 1, "the rest": 78}}, "ground_state": {"method": "r²SCAN", "program": "our DFT code", "energy_above_hull_meV_per_atom": 14, "magnetic_order": "none"}, "notes_on_the_results": {"notes": ["The highest energy at which Ba 5p holds most of the states is −10.07 eV, and the next band begins 4.15 eV above that.", "The rest of the states lies in shells that aren't named, such as most elements' outer s, or in no orbital, as between the atoms. At the conduction-band bottom it is so large that the named shells are a poor description. Most metals' empty p shells aren't projected on, so their neighbours' counts and shares take in part of that weight.", "The remaining notes are on the crystal's structure and ground state.", "The crystal's relaxation moved far from the starting structure."]}, "run_times": {"this_property": ["Our DFT code, r²SCAN single point with density of states, 2 runs (14 atoms, 108 k-points, 1,008-point k-mesh for the density of states): 29 to 48 s each on 16 vCPUs (AMD EPYC).", "Of these, the runs added for the analysis of the shells (methods run: r²SCAN) used 7.7 vCPU-minutes.", "Of these, the runs added for the analysis of the band edges (methods run: r²SCAN) used 13 vCPU-minutes.", "A calculation may also rest on runs that weren't added for it."]}}